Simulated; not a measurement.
{"material": "amorphous Hf₀.₉Si₀.₁O₂ on Si", "family": "amorphous insulators on silicon, germanium and other cubic channels", "design": {"channel": "Si", "host": "Hf", "guest": "Si", "share": 0.1, "nitrogen": 0}, "what": "one cell of amorphous Hf₀.₉Si₀.₁O₂", "formula": "Hf30O66Si3", "method": "Quenched from the melt with the learned potential PET-MAD, which also gave the vibrations, and relaxed with its cell in r²SCAN (our DFT code). The gap with vibrations is from one snapshot, so its difference from the gap at rest is noisy. A gap is at Γ. It passes over one filled level for every 20 anions, and up to as many empty ones that are spread over fewer than ten atoms. The optical permittivity is from r²SCAN in VASP.", "check_against_measurements": {"summary": "This method failed its check, against internal photoemission from one group on 12 channels and photoemission from seven groups on silicon. Between channels, a change in the insulator's conduction edge over the channel's valence edge was 0.68 eV off (root mean square), where 0.5 was allowed and predicting no change gives 0.70. A change of insulator was 0.69 eV off for electrons, against 0.64, and 0.87 for holes, against 0.92. Without silica, both were about twice as far off as predicting no change. Against internal photoemission, the conduction edges of insulators other than silica lay 0.5 eV too low on silicon, on average, and 0.5 eV too high on germanium. Barriers for holes were 0.7 eV too high on average, and Al₂O₃'s and HfO₂'s on silicon 0.9 to 2.3 eV too high. Nine of the alloy channels weren't compared, SiGe among them. The channel's gap, which the barrier for electrons subtracts, is unchecked, as are the density, the permittivity and the bonds.", "properties": {}}, "caveats": ["By our own rule, a cell is partly crystallised if its cations' strongest Bragg peak is over half a perfect crystal's. Glassy ones have 0.15 to 0.4 of it, and some lie between.", "The hybrid's gaps of these glasses can miss those of real films by about 2 eV either way. Silica's is 9.9 eV against a measured 8.9 (Afanas'ev and Stesmans, 2000)."], "quench_ps": 13.8, "partly_crystallised": false, "density_g_cm3": 7.673, "optical_permittivity_zz": 3.608, "gap_ev": {"r2scan": 4.45, "hse06": 5.526, "dielectric_dependent_pbe0": 6.54, "dielectric_dependent_pbe0_with_vibrations": 6.087}, "cations": {"Hf": {"anions_around": 6.067, "median_bond_angstrom": 2.095}, "Si": {"anions_around": 4.0, "median_bond_angstrom": 1.628}}, "largest_force_left_ev_angstrom": 0.049, "structure_from_learned_potential": {"lattice_angstrom": [[11.205, 0.0, 0.0], [0.0, 11.205, 0.0], [0.0, 0.0, 11.205]], "sites_fractional": [["Hf", 0.7142, 0.4868, 0.6663], ["O", 0.878, 0.4241, 0.6339], ["O", 0.3253, 0.5495, 0.8954], ["O", 0.3095, 0.0105, 0.8454], ["Hf", 0.3035, 0.8866, 0.4373], ["Hf", 0.7257, 0.6295, 0.914], ["Hf", 0.3808, 0.2236, 0.4041], ["Hf", 0.3809, 0.548, 0.5777], ["O", 0.9073, 0.6209, 0.8824], ["O", 0.6729, 0.9304, 0.1331], ["O", 0.6837, 0.6591, 0.7283], ["Hf", 0.1152, 0.6549, 0.3927], ["O", 0.3885, 0.3676, 0.5392], ["O", 0.1378, 0.8442, 0.363], ["O", 0.1667, 0.4251, 0.0922], ["Hf", 0.9905, 0.9595, 0.3697], ["Hf", 0.346, 0.0237, 0.681], ["O", 0.765, 0.0924, 0.5789], ["Hf", 0.736, 0.3107, 0.9708], ["O", 0.7783, 0.6394, 0.0875], ["O", 0.8893, 0.5985, 0.3173], ["O", 0.6769, 0.827, 0.5123], ["O", 0.173, 0.5867, 0.2388], ["O", 0.474, 0.0849, 0.0614], ["O", 0.2227, 0.5264, 0.6814], ["Hf", 0.5676, 0.7673, 0.6442], ["O", 0.9265, 0.881, 0.522], ["O", 0.7361, 0.8099, 0.9362], ["Hf", 0.823, 0.7287, 0.4432], ["Hf", 0.0304, 0.9232, 0.6585], ["Hf", 0.2451, 0.6692, 0.7932], ["O", 0.7151, 0.4539, 0.8532], ["O", 0.5103, 0.6467, 0.5035], ["O", 0.2456, 0.2019, 0.9981], ["Hf", 0.4863, 0.4572, 0.8949], ["Hf", 0.9044, 0.4595, 0.4536], ["O", 0.8387, 0.2414, 0.8243], ["Hf", 0.1948, 0.352, 0.7283], ["O", 0.3589, 0.3175, 0.7944], ["O", 0.5594, 0.2835, 0.9067], ["Hf", 0.8777, 0.2413, 0.2229], ["O", 0.1684, 0.6857, 0.9676], ["O", 0.8798, 0.8351, 0.3037], ["O", 0.7512, 0.5643, 0.5036], ["O", 0.4147, 0.5954, 0.1895], ["Si", 0.9054, 0.115, 0.8567], ["Hf", 0.503, 0.2799, 0.6681], ["O", 0.7262, 0.1906, 0.1217], ["O", 0.0823, 0.4699, 0.4176], ["O", 0.5008, 0.1614, 0.5275], ["O", 0.0648, 0.2786, 0.6188], ["O", 0.2709, 0.6597, 0.4763], ["Hf", 0.4915, 0.4007, 0.1983], ["O", 0.109, 0.7884, 0.7642], ["O", 0.682, 0.7102, 0.2857], ["Hf", 0.6239, 0.0136, 0.5198], ["Hf", 0.0876, 0.2727, 0.0157], ["O", 0.8972, 0.8599, 0.7797], ["O", 0.6533, 0.4232, 0.0994], ["O", 0.651, 0.9024, 0.7363], ["O", 0.4196, 0.8242, 0.3253], ["O", 0.4566, 0.913, 0.5779], ["O", 0.1904, 0.2504, 0.4123], ["O", 0.0014, 0.1217, 0.96], ["O", 0.0623, 0.0659, 0.5068], ["O", 0.3222, 0.0529, 0.3977], ["Hf", 0.1611, 0.3933, 0.276], ["O", 0.5839, 0.4996, 0.3149], ["Hf", 0.8616, 0.2343, 0.6218], ["Hf", 0.5098, 0.676, 0.3209], ["O", 0.3356, 0.3783, 0.2974], ["Hf", 0.7407, 0.5355, 0.228], ["O", 0.9118, 0.0754, 0.2721], ["Hf", 0.2725, 0.5639, 0.0749], ["O", 0.0577, 0.2633, 0.2071], ["O", 0.5159, 0.4734, 0.7015], ["O", 0.6775, 0.3107, 0.6355], ["Hf", 0.6002, 0.0796, 0.1825], ["O", 0.7899, 0.0316, 0.8859], ["O", 0.3969, 0.6985, 0.7041], ["Hf", 0.7962, 0.814, 0.14], ["O", 0.9031, 0.2732, 0.4538], ["O", 0.8143, 0.3895, 0.2994], ["O", 0.6258, 0.0338, 0.3535], ["O", 0.0943, 0.3612, 0.8605], ["O", 0.9773, 0.6559, 0.5105], ["O", 0.8957, 0.3269, 0.0573], ["O", 0.5529, 0.6085, 0.9458], ["Hf", 0.0021, 0.7556, 0.9156], ["O", 0.504, 0.2327, 0.27], ["O", 0.2526, 0.171, 0.6224], ["Hf", 0.3971, 0.155, 0.9248], ["O", 0.4832, 0.122, 0.7512], ["O", 0.3997, 0.413, 0.0483], ["Si", 0.136, 0.188, 0.53], ["O", 0.2131, 0.9175, 0.6048], ["O", 0.9683, 0.082, 0.7269], ["Si", 0.7627, 0.9019, 0.8285], ["O", 0.9492, 0.8423, 0.0573]]}, "structure_after_r2scan": {"lattice_angstrom": [[10.948, 0.024, -0.081], [0.024, 11.472, 0.097], [-0.081, 0.097, 11.194]], "sites_fractional": [["Hf", 0.7139, 0.4881, 0.6675], ["O", 0.8798, 0.4228, 0.6368], ["O", 0.3204, 0.5413, 0.8889], ["O", 0.3106, 0.0138, 0.8486], ["Hf", 0.3049, 0.8963, 0.4359], ["Hf", 0.7237, 0.631, 0.9131], ["Hf", 0.382, 0.2225, 0.4002], ["Hf", 0.3782, 0.5408, 0.5722], ["O", 0.9085, 0.6242, 0.8793], ["O", 0.6866, 0.942, 0.1318], ["O", 0.6821, 0.6577, 0.7267], ["Hf", 0.111, 0.6554, 0.3814], ["O", 0.3902, 0.3644, 0.5343], ["O", 0.139, 0.8439, 0.3629], ["O", 0.1644, 0.4222, 0.09], ["Hf", 0.9898, 0.9593, 0.3713], ["Hf", 0.3485, 0.0252, 0.685], ["O", 0.7638, 0.0939, 0.5824], ["Hf", 0.7402, 0.3141, 0.9746], ["O", 0.7791, 0.642, 0.0863], ["O", 0.8965, 0.6101, 0.3196], ["O", 0.6751, 0.8253, 0.5111], ["O", 0.1654, 0.583, 0.2296], ["O", 0.4749, 0.0804, 0.0668], ["O", 0.2184, 0.5181, 0.6747], ["Hf", 0.563, 0.7636, 0.64], ["O", 0.9254, 0.8819, 0.5236], ["O", 0.7285, 0.8088, 0.9347], ["Hf", 0.8254, 0.7313, 0.446], ["Hf", 0.0295, 0.9265, 0.6612], ["Hf", 0.2384, 0.6584, 0.7847], ["O", 0.7152, 0.4559, 0.8557], ["O", 0.514, 0.6409, 0.5065], ["O", 0.2507, 0.2042, 0.0002], ["Hf", 0.486, 0.4538, 0.8937], ["Hf", 0.9078, 0.4634, 0.4574], ["O", 0.8332, 0.237, 0.827], ["Hf", 0.1914, 0.3481, 0.7265], ["O", 0.3596, 0.3156, 0.7928], ["O", 0.559, 0.2831, 0.9176], ["Hf", 0.8818, 0.2454, 0.2322], ["O", 0.1696, 0.6812, 0.9614], ["O", 0.8781, 0.8388, 0.3049], ["O", 0.7553, 0.567, 0.505], ["O", 0.4123, 0.5967, 0.1895], ["Si", 0.9021, 0.1126, 0.8604], ["Hf", 0.5018, 0.278, 0.6655], ["O", 0.7288, 0.198, 0.1287], ["O", 0.0854, 0.4726, 0.4171], ["O", 0.4988, 0.1573, 0.5292], ["O", 0.059, 0.2751, 0.6164], ["O", 0.2746, 0.6417, 0.4596], ["Hf", 0.4958, 0.4024, 0.2006], ["O", 0.1108, 0.7898, 0.7613], ["O", 0.6792, 0.7111, 0.2824], ["Hf", 0.6242, 0.0091, 0.5238], ["Hf", 0.0883, 0.2711, 0.0175], ["O", 0.8949, 0.8616, 0.7808], ["O", 0.6581, 0.4272, 0.1029], ["O", 0.6465, 0.9005, 0.7311], ["O", 0.422, 0.823, 0.3329], ["O", 0.4545, 0.9139, 0.5777], ["O", 0.1891, 0.2514, 0.4151], ["O", 0.9965, 0.1231, 0.9683], ["O", 0.0576, 0.0683, 0.5083], ["O", 0.321, 0.0564, 0.3879], ["Hf", 0.1586, 0.3956, 0.2741], ["O", 0.5877, 0.501, 0.3171], ["Hf", 0.8571, 0.2359, 0.6224], ["Hf", 0.5053, 0.6736, 0.3228], ["O", 0.3356, 0.3777, 0.2959], ["Hf", 0.7444, 0.5416, 0.2275], ["O", 0.9091, 0.081, 0.2822], ["Hf", 0.2704, 0.5601, 0.0705], ["O", 0.0638, 0.2589, 0.2096], ["O", 0.5154, 0.4686, 0.7003], ["O", 0.6779, 0.3143, 0.6343], ["Hf", 0.6062, 0.0818, 0.1859], ["O", 0.7855, 0.0279, 0.885], ["O", 0.3902, 0.6931, 0.6968], ["Hf", 0.7963, 0.8136, 0.1397], ["O", 0.89, 0.2782, 0.4518], ["O", 0.8383, 0.4055, 0.2914], ["O", 0.6218, 0.0308, 0.3569], ["O", 0.0909, 0.3547, 0.8581], ["O", 0.9844, 0.6594, 0.5133], ["O", 0.9008, 0.3292, 0.0606], ["O", 0.5486, 0.6043, 0.9431], ["Hf", 0.0031, 0.7567, 0.9137], ["O", 0.5092, 0.236, 0.2696], ["O", 0.2514, 0.1698, 0.6261], ["Hf", 0.4015, 0.1532, 0.9275], ["O", 0.4873, 0.1245, 0.7538], ["O", 0.4007, 0.4179, 0.0506], ["Si", 0.1336, 0.1867, 0.5307], ["O", 0.2141, 0.9234, 0.6037], ["O", 0.9703, 0.0807, 0.7339], ["Si", 0.7578, 0.9019, 0.8285], ["O", 0.9528, 0.8354, 0.0588]]}, "run_times": ["r²SCAN and HSE06 on the channel's crystal in our DFT code (8 atoms): 26 s on 16 vCPUs (Intel Xeon).", "melt, quench and vibrations of the glass with PET-MAD, 6 runs (99 atoms): 1,576 to 2,757 s each on 4 vCPUs (AMD EPYC).", "r²SCAN relaxation of the glass in our DFT code, 6 runs (99 atoms): 158 to 299 s each on 16 vCPUs (AMD EPYC, Intel Xeon).", "levels of the glass in our DFT code, once with HSE06 and twice with dielectric-dependent PBE0, 6 runs (99 atoms): 419 to 753 s each on 16 vCPUs (AMD EPYC, Intel Xeon).", "melt and quench of the insulator on the channel with PET-MAD, 10 runs (218 atoms): 436 to 1,356 s each on 16 vCPUs (AMD EPYC, Intel Xeon).", "r²SCAN relaxation of the stack in our DFT code, 10 runs (218 atoms): 200 to 692 s each on 16 vCPUs (AMD EPYC, Intel Xeon)."]}